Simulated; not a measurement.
{"formula": "C14H10Br2CoN2S2", "space_group": "P2/c", "property": "band gap", "method": {"name": "HSE06, without phonons or spin–orbit coupling", "program": "dft", "known_error": "In our tests on 44 magnetic insulators of 3d metals, HSE06 missed the measured gap, mostly an edge of absorption, by 0.7 eV on average, and was usually too wide."}, "notes": ["Whether the gap is direct is judged in the zone of the magnetic cell, which is twice as large as the crystal's primitive cell and folds its bands.", "Excitations within a partly filled d shell can absorb light far below this gap.", "The remaining notes are on the crystal's structure and ground state.", "r²SCAN+rVV10 can choose the wrong magnetic order, or give one to a crystal that really has none."], "structure": {"cell": {"a": 7.593, "b": 6.947, "c": 15.485, "beta": 113.23}, "sites": [["N", "4g", 0.0936, 0.031, 0.362], ["H", "4g", 0.0672, 0.2213, 0.6949], ["H", "4g", 0.266, 0.382, 0.4181], ["H", "4g", 0.4274, 0.1301, 0.1644], ["H", "4g", 0.4237, 0.1957, 0.7975], ["H", "4g", 0.4893, 0.4499, 0.584], ["Co", "2e", 0, 0.2061, 0.25], ["C", "4g", 0.0354, 0.1458, 0.865], ["C", "4g", 0.2213, 0.09, 0.45], ["C", "4g", 0.262, 0.0522, 0.0199], ["C", "4g", 0.3027, 0.2726, 0.4722], ["C", "4g", 0.3923, 0.018, 0.1116], ["C", "4g", 0.4271, 0.3083, 0.5637], ["C", "4g", 0.4743, 0.1634, 0.6321], ["S", "4g", 0.1293, 0.2572, 0.972], ["Br", "4g", 0.2248, 0.4084, 0.2232]], "relaxed_in": "r²SCAN+rVV10", "starting_structure": "a measured one from the Crystallography Open Database"}, "values": {"band_gap_eV": 3.9, "gap_type": "direct", "least_direct_gap_eV": 3.9}, "ground_state": {"method": "r²SCAN+rVV10", "program": "dft", "energy_above_hull_meV_per_atom": 250, "band_gap_eV": 1.92, "magnetic_order": "antiferromagnetic"}, "run_times": {"this_property": ["HSE06 single point with band energies (124 atoms, 4 k-points, bands at 3 k-points, spin-polarised): 3.7 min on 32 vCPUs (Intel Xeon)."]}}